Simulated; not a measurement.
{"formula": "C12H17PS", "space_group": "P1", "property": "effective masses", "method": {"name": "r²SCAN+rVV10 without spin–orbit coupling or phonons, as the bare bands' conductivity masses, averaged over each edge's carriers at 300 K", "program": "The DFT code and BoltzTraP2 26.3.1"}, "notes": ["A carrier's mass is the harmonic mean over directions.", "The distance to the next band is the least at one k-point, among the states within 0.1 eV of the edge.", "A density-of-states mass gives the effective density of states at 300 K, and can lie under the conductivity mass where a band isn't parabolic.", "Values are capped at 50 mₑ. A heavier mass is only rough, and the interpolation's noise can make it far too light.", "Coordinates of k are in the reciprocal axes of the conventional cell.", "The remaining notes are on the crystal's structure and ground state.", "In a crystal of molecules, the gap in r²SCAN+rVV10 was typically 35 to 45% narrower than by G₀W₀ in our tests."], "values": {"electron_mass_mₑ": 12, "electron_masses_by_direction_mₑ": {"at 4° from c": 6.6, "at 2° from the normal to the bc plane": 14, "at 6° from the normal to the ac plane": 43}, "electron_density_of_states_mass_mₑ": 9.1, "effective_density_of_conduction_states_at_300_K_per_cm3": 6.9e+20, "conduction_bottom_at": "near k = (0.33, −0.2, 0.47)", "distance_to_the_next_conduction_band_eV": 0.07, "hole_mass_mₑ": 8.6, "hole_masses_by_direction_mₑ": {"at 8° from [11−1]": 3.5, "at 21° from [1−11]": 17, "at 4° from [011]": "over 50"}, "hole_density_of_states_mass_mₑ": 11, "effective_density_of_valence_states_at_300_K_per_cm3": 9.4e+20, "valence_top_at": "zone-boundary point k = (0, 0, 0.5)", "distance_to_the_next_valence_band_eV": 0.02}, "structure": {"cell": {"a": 7.013, "b": 8.947, "c": 9.89, "alpha": 75.68, "beta": 84.7, "gamma": 83.24}, "sites": [["C", "1a", 0, 0, 0], ["C", "1a", 0.0164, 0.5415, 0.6759], ["C", "1a", 0.0241, 0.9619, 0.7655], ["C", "1a", 0.1187, 0.1974, 0.221], ["C", "1a", 0.1412, 0.4745, 0.5668], ["C", "1a", 0.1313, 0.1002, 0.3723], ["C", "1a", 0.1493, 0.3667, 0.2037], ["C", "1a", 0.1599, 0.9292, 0.3691], ["C", "1a", 0.1863, 0.046, 0.9801], ["C", "1a", 0.2098, 0.0071, 0.7457], ["C", "1a", 0.2901, 0.0497, 0.8522], ["C", "1a", 0.3259, 0.9102, 0.2607], ["C", "1a", 0.3424, 0.7604, 0.2125], ["C", "1a", 0.5042, 0.6452, 0.8673], ["C", "1a", 0.625, 0.2219, 0.418], ["C", "1a", 0.6446, 0.3734, 0.3432], ["C", "1a", 0.6431, 0.1807, 0.5616], ["C", "1a", 0.6653, 0.5336, 0.8251], ["C", "1a", 0.6824, 0.4835, 0.412], ["C", "1a", 0.6817, 0.2902, 0.6307], ["C", "1a", 0.7004, 0.4429, 0.5562], ["C", "1a", 0.8455, 0.5072, 0.9089], ["C", "1a", 0.9194, 0.9592, 0.8926], ["C", "1a", 1.0113, 0.4378, 0.8245], ["H", "1a", 0.003, 0.1276, 0.4366], ["H", "1a", 0.0277, 0.8935, 0.341], ["H", "1a", 0.0627, 0.6537, 0.6786], ["H", "1a", 0.0359, 0.4204, 0.2649], ["H", "1a", 0.1017, 0.3603, 0.5658], ["H", "1a", 0.1504, 0.4283, 0.8695], ["H", "1a", 0.1271, 0.5496, 0.4621], ["H", "1a", 0.1472, 0.4322, 0.095], ["H", "1a", 0.1935, 0.8538, 0.4711], ["H", "1a", 0.2124, 0.748, 0.1649], ["H", "1a", 0.255, 0.1309, 0.4161], ["H", "1a", 0.2927, 0.4617, 0.5896], ["H", "1a", 0.2931, 0.0084, 0.6476], ["H", "1a", 0.2877, 0.3764, 0.2414], ["H", "1a", 0.365, 0.6619, 0.3018], ["H", "1a", 0.3831, 0.6631, 0.8011], ["H", "1a", 0.4337, 0.0872, 0.8374], ["H", "1a", 0.4641, 0.7548, 0.1359], ["H", "1a", 0.4609, 0.9182, 0.305], ["H", "1a", 0.4518, 0.5984, 0.9753], ["H", "1a", 0.5526, 0.7589, 0.8589], ["H", "1a", 0.6089, 0.4215, 0.8391], ["H", "1a", 0.5984, 0.1363, 0.3628], ["H", "1a", 0.6299, 0.4047, 0.2312], ["H", "1a", 0.6305, 0.062, 0.6192], ["H", "1a", 0.6968, 0.6024, 0.3552], ["H", "1a", 0.6966, 0.2547, 0.7425], ["H", "1a", 0.7731, 0.9273, 0.9086], ["H", "1a", 0.8178, 0.4317, 1.0125], ["H", "1a", 0.8804, 0.6182, 0.9237], ["H", "1a", 0.9147, 0.9975, 0.0976], ["H", "1a", 0.9598, 0.9298, 0.6823], ["H", "1a", 0.986, 0.3201, 0.8214], ["H", "1a", 0.978, 0.1886, 0.1847], ["P", "1a", 0.2994, 0.0906, 0.1213], ["P", "1a", 0.7591, 0.588, 0.6409], ["S", "1a", 0.5408, 0.1856, 0.0584], ["S", "1a", 0.6859, 0.8, 0.535]], "relaxed_in": "r²SCAN+rVV10", "starting_structure": "a measured one from the Crystallography Open Database"}, "ground_state": {"method": "r²SCAN+rVV10", "program": "dft", "energy_above_hull_meV_per_atom": 76, "magnetic_order": "none"}, "notes_on_the_results": {"notes": ["Holes, whose edge lies at the zone-boundary point k = (0, 0, 0.5): 3.53 mₑ at 8° from [11−1], 16.6 at 21° from [1−11] and 140 at 4° from [011], with a harmonic mean of 8.56. Their density-of-states mass, with all bands and valleys, is 11.2 mₑ. At the edge's own wavevector, the next band lies 0.17 eV lower. Among the states within 0.1 eV of the edge, that vertical distance falls to about 0.02 eV.", "The remaining notes are on the crystal's structure and ground state.", "Its volume ends 6% smaller than in the measured structure from which it began. The calculation leaves out thermal and zero-point expansion."], "on_the_method": {"known_error": "We have no test on crystals of molecules or on bands as narrow as its electrons' and holes', whose masses depend strongly on the functional, and whose real carriers often hop as small polarons."}}, "run_times": {"this_property": ["r²SCAN+rVV10 single point with band energies, 6 runs (62 atoms, 18 k-points): from 12 s (bands at 2 k-points) to 92 s (bands at 320 k-points) on 16 vCPUs, summing to 6.1 min.", "BoltzTraP2, band interpolation and Boltzmann transport (62 atoms, 7 bands, 409 irreducible k-points): 5 s on 4 vCPUs (AMD EPYC).", "Together these used 97 vCPU-minutes."]}}